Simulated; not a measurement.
{"formula": "Na3GaCr2Se6", "space_group": "C2/m", "property": "magnetic ground state among collinear orders", "method": {"name": "r²SCAN", "program": "dft", "known_error": "On insulators without a U in our tests, it told rightly whether a magnet has a net moment or is an antiferromagnet in 124 of 135, missed measured ordered moments by 0.4 μB on average, and gave an order to 9 of 22 that really have none. Its competing phases and elements may have used any of our builds. Put on one zero, their energies agreed within 0.13 meV per atom in nine of ten, but about one magnetic run in fifty ended in another state."}, "notes": ["The moments are spins alone, and a site's is that within a sphere whose radius is about 0.4 of its atom's shortest bond.", "A label such as Se1 counts that element's sites, in the structure's order."], "caution": "Some of these results are doubtful; see the notes after them.", "values": {"magnetic_order": "ferromagnetic", "kind_of_order_is_decided_in_this_method": false, "net_moment_μB_per_formula_unit": 6.0, "magnetisation_T": 0.28, "site_moments_μB": {"Ga": 0.05, "Cr": 2.95, "Se1": -0.07, "Se2": -0.07}, "list_of_orders": [{"order": "parallel spins", "energy_meV_per_magnetic_atom": 0}, {"order": "spins opposed in none of the Cr–Cr pairs at 3.77 Å and all at 7.15 Å", "energy_meV_per_magnetic_atom": 0.6}, {"order": "spins opposed in 1/3 of the Cr–Cr pairs at 3.77 Å and 1/4 at 7.15 Å", "energy_meV_per_magnetic_atom": 0.9}, {"order": "spins opposed in 1/3 of the Cr–Cr pairs at 3.77 Å and 3/4 at 7.15 Å", "energy_meV_per_magnetic_atom": 1.0}, {"order": "spins opposed in all of the Cr–Cr pairs at 3.77 Å and half at 7.15 Å", "energy_meV_per_magnetic_atom": 36}]}, "structure": {"cell": {"a": 6.536, "b": 11.317, "c": 7.153, "beta": 107.73}, "sites": [["Na", "2a", 0, 0, 0], ["Na", "4g", 0, 0.334, 0], ["Ga", "2d", 0, 0.5, 0.5], ["Cr", "4h", 0, 0.1668, 0.5], ["Se", "4i", 0.2301, 0, 0.7039], ["Se", "8j", 0.2367, 0.3311, 0.7036]], "relaxed_in": "r²SCAN", "starting_structure": "a calculated one from the Alexandria database"}, "ground_state": {"method": "r²SCAN", "program": "dft", "energy_above_hull_meV_per_atom": 43}, "notes_on_the_results": {"notes": ["By their coarse meshes of k-points, the list's energies can be several meV off.", "The magnetic order is undecided, since the lowest states are too close to rank with confidence. The values are for one of them.", "This is the lowest state found from 14 collinear starts. The list's distances and energies, per Cr, are from rougher runs with fewer k-points, on the structure relaxed from parallel spins. In the rougher runs, an opposed order at +0.9 meV per Cr has a gap in r²SCAN that is 0.36 eV wider than parallel spins'. The list leaves out further states, from +1.4 up.", "Without a U, the gap in r²SCAN of a compound with moments on an open d shell can be several times too narrow."]}}